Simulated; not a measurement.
{"material": "Cr(110) on WC-ended W₂C(110) (ζ-Fe₂N structure)", "family": "metal films on conducting carbides and nitrides", "design": {"metal": "Cr(110)", "substrate": "W2C(110):WC"}, "interface": "Cr(110) on WC-ended W₂C(110) (ζ-Fe₂N structure)", "metal_structure": "bcc", "model": "A clean film on a clean face, at 0 K. It is strained to a common cell with at least six of its atoms to a layer, and never to a smaller one or a multiple of that, even where the two lattices match, so it usually meets the face at many different sites. The work of adhesion is the work to part them, or twice the metal's surface energy if that is less. The contact angle follows from it by the Young–Dupré equation.", "method": "r²SCAN+rVV10 with PAW at 450 eV, in our DFT code. The learned potential PET-MAD searched for the face's reconstruction and the film's placing, and DFT relaxed the lowest that it found, with the ceramic's lower half held and the film's outer layers rigid. There is no dipole correction. The metal's surface energy is for the film's own strain, by r²SCAN+rVV10 in our DFT code, with its own PAW datasets and a smooth cutoff centred on 480 eV. The crystal was strained in the plane as the film is, and its planes' spacing was relaxed. A slab of eight such planes, with one cell in the plane and so no room to reconstruct, was relaxed, and counted from that crystal. With no strain that method gives 3.13 J/m², against 3.13 at 450 eV in our DFT code. Each material's crystal, the ceramic's surface energy and an insulator's band edges were calculated once beforehand, and aren't among this design's timed runs. The crystals and edges are from our DFT code, and a surface energy whose method isn't given above is from our DFT code.", "check_against_measurements": {"summary": "The work of adhesion was compared with published wetting, mostly read at second hand (Samsonov 1980, Xiao 1996, Nicholas 1998, Frage 2002, and others). Nearly all is of liquid drops, whose works were divided by 0.78, the median ratio of the liquids' measured tensions to the calculated surface energies. Only six pairs on these crystals were scored, too few for a verdict. Changes between Ag, Cu, Co and Ni on TiN were 0.89 J/m² off, against 1.68 for predicting none. The one change of substrate was 2.7 J/m² off, against a single doubtful angle for Co on ZrN, so the least change is supported only for a change of metal. On TiN and TiC, Ag, Cu, Co and Sn came out 0.5 to 1.2 J/m² too high. Pairs that reacted in the laboratory or were disputed were left out, though some are allowed here, such as Co on TiC. The angle was not scored, and the height is unchecked. Those six are all on the rock salt structure. Two that were found later, Cu on Mo₂C and Ag on Ti₂SnC, were missed by 0.1 and 0.2 J/m². The second was calculated to wet fully, so its value is just twice silver's surface energy. The other structures are unchecked, as are films of Sb, Bi and compounds.", "properties": {"work of adhesion": {"bar": "missed, with an error in a change of 1.30 J/m² where at most 0.45 was allowed, on 4 independent changes where 8 were needed", "least_change_taken_as_resolved": "1.5 J/m²"}}}, "warnings": ["This face's ending names its highest atoms, or an ionic crystal's highest cation, which needn't make up its whole outer plane.", "This method makes chromium far too magnetic, with 2.4 to 2.8 μB inside test films and a lattice constant of 2.945 Å in our DFT code, and 2.7 μB and 2.950 Å for the crystal in VASP, against a measured 0.62 μB and 2.884 Å (as quoted by Harris-Lee et al. 2021, arXiv:2103.02532). Held nonmagnetic, in cells of other strains, its surface energy was a quarter higher, and its work to part about 0.1 J/m² higher on three oxides and 1.0 higher on one nitride. So its values needn't be real chromium's.", "The pair was screened for reactions by a potential with no spin, which can miss this metal's."], "caution": "Some of these results are doubtful; see the notes after them.", "work_of_adhesion_J_per_m2": 4.35, "work_to_part_J_per_m2": 4.35, "work_to_part_before_sides_relax_J_per_m2": 5.11, "work_to_part_by_PET_MAD_J_per_m2": 5.29, "given_back_as_sides_relax_J_per_m2": {"film": 0.33, "ceramic": 0.43}, "contact_angle_degrees": 56, "metal_surface_energy_J_per_m2": 2.79, "ceramic_surface_energy_mean_of_both_faces_J_per_m2": 3.34, "first_layer_above_highest_ceramic_atom_angstrom": 1.47, "first_layer_to_nearest_ceramic_atom": {"Cr–W": {"least_angstrom": 2.47, "mean_angstrom": 2.7, "film_atoms": 6, "film_atoms_near_the_least": 4, "near_means_within_angstrom": 0.35}, "Cr–C": {"least_angstrom": 1.99, "mean_angstrom": 2.37, "film_atoms": 6, "film_atoms_near_the_least": 4, "near_means_within_angstrom": 0.35}}, "in_the_top_angstrom_of_a_cell_of_the_bare_face": "2 C and 2 W", "area_angstrom2": 39.9, "film_principal_strains": [0.0644, 0.0184], "angle_as_laid_between_film_shortest_in_plane_bond_and_face_shortest_repeat_degrees": 0.0, "k_mesh": [5, 3, 1], "crystals": ["W₂C is indexed in Pbcn, with a = 4.710 Å, b = 6.064 Å, c = 5.195 Å, as DFT relaxed it. It started from the Materials Project's entry mp-2034, which PET-MAD relaxed first."], "structure_relaxed_by_PET_MAD": {"cell_angstrom": [[0.0, 5.195, 0.0], [-7.679, 0.0, 0.0], [0.0, 0.0, 28.621]], "elements": ["W", "W", "C", "C", "C", "C", "W", "W", "W", "W", "W", "W", "W", "W", "C", "C", "C", "C", "W", "W", "W", "W", "W", "W", "W", "W", "C", "C", "C", "C", "W", "W", "W", "W", "W", "W", "Cr", "Cr", "Cr", "Cr", "Cr", "Cr", "Cr", "Cr", "Cr", "Cr", "Cr", "Cr", "Cr", "Cr", "Cr", "Cr", "Cr", "Cr", "Cr", "Cr", "Cr", "Cr", "Cr", "Cr"], "positions_angstrom": [[-4.642, 2.018, 5.8], [-0.802, 0.579, 5.801], [-6.541, 1.214, 5.5], [-2.702, 1.382, 5.501], [-4.028, 3.89, 6.342], [-0.188, 3.902, 6.342], [-5.946, 4.73, 6.638], [-2.106, 3.062, 6.638], [-3.294, 0.368, 7.41], [-7.132, 2.228, 7.411], [-4.407, 3.017, 8.35], [-0.568, 4.775, 8.35], [-5.637, 0.405, 9.237], [-1.797, 2.193, 9.237], [-3.704, 1.272, 9.292], [-7.544, 1.325, 9.292], [-1.036, 3.896, 10.202], [-4.876, 3.896, 10.202], [-2.965, 4.774, 10.249], [-6.804, 3.019, 10.249], [-0.279, 0.418, 11.187], [-4.137, 2.175, 11.156], [-1.536, 3.053, 12.099], [-5.387, 4.731, 12.073], [-2.687, 0.428, 12.92], [-6.528, 2.183, 12.981], [-0.77, 1.32, 13.028], [-4.622, 1.278, 12.98], [-4.178, 3.748, 15.763], [-0.509, 3.89, 15.937], [-7.676, 4.789, 13.969], [-3.785, 2.998, 13.888], [-5.098, 0.373, 14.799], [-1.198, 2.19, 14.908], [-6.165, 3.069, 15.49], [-2.398, 4.912, 15.461], [-4.313, 1.885, 16.96], [-1.985, 3.621, 17.458], [-7.299, 5.489, 16.878], [-4.567, 4.705, 17.369], [-2.058, 1.142, 17.451], [-7.408, 2.666, 17.476], [-5.911, 3.7, 19.113], [-3.368, 5.432, 19.209], [-8.5, 1.891, 19.258], [-3.433, 2.803, 19.187], [-8.434, 4.558, 19.208], [-5.929, 1.091, 19.108], [-4.65, 1.947, 21.038], [-2.09, 3.679, 21.038], [-7.209, 5.411, 21.038], [-4.65, 4.545, 21.038], [-2.09, 1.081, 21.038], [-7.209, 2.813, 21.038], [-5.93, 3.679, 23.121], [-3.37, 5.411, 23.121], [-8.489, 1.947, 23.121], [-3.37, 2.813, 23.121], [-8.489, 4.545, 23.121], [-5.93, 1.081, 23.121]]}, "structure_relaxed_by_DFT": {"cell_angstrom": [[0.0, 5.195, 0.0], [-7.679, 0.0, 0.0], [0.0, 0.0, 28.621]], "elements": ["W", "W", "C", "C", "C", "C", "W", "W", "W", "W", "W", "W", "W", "W", "C", "C", "C", "C", "W", "W", "W", "W", "W", "W", "W", "W", "C", "C", "C", "C", "W", "W", "W", "W", "W", "W", "Cr", "Cr", "Cr", "Cr", "Cr", "Cr", "Cr", "Cr", "Cr", "Cr", "Cr", "Cr", "Cr", "Cr", "Cr", "Cr", "Cr", "Cr", "Cr", "Cr", "Cr", "Cr", "Cr", "Cr"], "positions_angstrom": [[-4.642, 2.018, 5.8], [-0.802, 0.579, 5.801], [-6.541, 1.214, 5.5], [-2.702, 1.382, 5.501], [-4.028, 3.89, 6.342], [-0.188, 3.902, 6.342], [-5.946, 4.73, 6.638], [-2.106, 3.062, 6.638], [-3.294, 0.368, 7.41], [-7.132, 2.228, 7.411], [-4.407, 3.017, 8.35], [-0.568, 4.775, 8.35], [-5.637, 0.405, 9.237], [-1.797, 2.193, 9.237], [-3.704, 1.272, 9.292], [-7.544, 1.325, 9.292], [-1.036, 3.896, 10.202], [-4.876, 3.896, 10.202], [-2.965, 4.774, 10.249], [-6.804, 3.019, 10.249], [-0.294, 0.427, 11.169], [-4.134, 2.171, 11.136], [-1.544, 3.093, 12.116], [-5.403, 4.733, 12.082], [-2.701, 0.45, 12.961], [-6.549, 2.196, 12.955], [-0.791, 1.325, 13.009], [-4.65, 1.295, 12.974], [-4.208, 3.747, 15.729], [-0.463, 3.87, 15.911], [-7.633, 4.76, 13.925], [-3.821, 3.074, 13.794], [-5.09, 0.395, 14.79], [-1.186, 2.168, 14.882], [-6.145, 3.04, 15.41], [-2.379, 4.778, 15.4], [-4.489, 1.976, 17.305], [-1.938, 3.647, 17.556], [-7.233, 5.504, 16.871], [-4.562, 4.635, 17.469], [-2.035, 1.143, 17.525], [-7.295, 2.792, 17.583], [-5.869, 3.696, 19.466], [-3.314, 5.427, 19.513], [-8.433, 1.932, 19.552], [-3.329, 2.833, 19.522], [-8.425, 4.567, 19.529], [-5.876, 1.096, 19.447], [-4.592, 1.96, 21.562], [-2.032, 3.692, 21.562], [-7.152, 5.424, 21.562], [-4.592, 4.558, 21.562], [-2.032, 1.094, 21.562], [-7.152, 2.826, 21.562], [-5.872, 3.692, 23.645], [-3.312, 5.424, 23.645], [-8.431, 1.96, 23.645], [-3.312, 2.826, 23.645], [-8.431, 4.558, 23.645], [-5.872, 1.094, 23.645]]}, "notes_on_the_results": {"warnings": ["To fit the cell, the film's area is enlarged by over 5%. The metal's surface energy is that strained film's. The comparison with measurements used unstrained ones, so it doesn't test this one.", "The work to part, the contact angle and any cap on the work of adhesion are the strained film's too. A thick film or a drop would shed the strain, and its values would need a less strained cell."]}, "run_times": ["search of a film's placings with PET-MAD (60 atoms): 87 s on 16 vCPUs (AMD EPYC).", "r²SCAN+rVV10 relaxation of a slab in our DFT code, 5 runs (24 to 60 atoms): 63 to 563 s each on 16 vCPUs (AMD EPYC, Intel Xeon).", "r²SCAN+rVV10 relaxation of a metal's crystal and slab in our DFT code, 2 runs (16 atoms): 45 to 75 s each on 16 vCPUs (AMD EPYC)."]}